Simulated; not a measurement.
{"formula": "Ru2Ir", "space_group": "Pnma", "property": "optical response and colour of a metal", "method": {"name": "r²SCAN", "program": "dft", "known_error": "In our tests on 21 metals, its reflectance near 633 nm missed the measured one by 4 percentage points in the median, but by 19 to 28 in copper, TiN and AuAl₂, and in an earlier test by 38 in VN."}, "notes": ["The spectrum is that of independent particles, without local fields or spin–orbit coupling. The free electrons' damping isn't calculated, but taken as 0.1 eV. The transitions between bands are smeared by 0.1 eV, and their lifetimes, which would smooth peaks and dips, are left out.", "A reflectance is a flat surface's at normal incidence, and the colour is that of its mirror reflection in daylight. They and ε are means over polarisations. The film is free-standing and has that mean ε, and the sunlight is AM1.5G. The sphere is far smaller than the wavelength, and a value for a range is a mean over photon energy. The dip is the lowest clear local minimum from 390 to 750 nm, and its place is only rough.", "The lowest plasmon is taken as the first energy at which ε₁ rises through zero with an ε₂ under 2, or under 5 if that zero is sharp. The strongest peak of energy loss can lie far higher. Over 8 eV ε₁ often grazes zero, so the plasmon can be many eV wide, and another zero could have counted. Its energy hasn't been tested against measurement."], "structure": {"cell": {"a": 4.704, "b": 4.294, "c": 8.149}, "sites": [["Ru", "4c", 0.166, 0.25, 0.0002], ["Ru", "4c", 0.1676, 0.25, 0.3337], ["Ir", "4c", 0.167, 0.25, 0.666]], "relaxed_in": "r²SCAN", "starting_structure": "a calculated one from the Alexandria database"}, "values": {"unscreened_plasma_energy_of_free_electrons_eV": 7.49, "least_unscreened_plasma_energy_over_polarisations_eV": 6.98, "polarisation_of_plasmon_and_onset": "along b", "lowest_plasmon_eV": 10.01, "interband_onset_eV": null, "reflectance_percent": {"450 nm": 73, "550 nm": 69, "633 nm": 65, "650 nm": 64}, "permittivity_at_633_nm": {"ε1": 8.8, "ε2": 45}, "dip_in_reflectance": {"wavelength_nm": 670, "reflectance_percent": 64}, "interband_ε2": {"0.5 eV": 63, "0.75 eV": 49, "1 eV": 40, "1.25 eV": 35, "1.5 eV": 40, "2 eV": 46, "3 eV": 31, "5 eV": 8.6}, "colour_CIELAB": {"L*": 87, "a*": -2, "b*": -3, "C*": 4}, "sunlight_absorbed_by_an_opaque_piece_percent": 28, "daylight_through_a_10_nm_film_percent": 6, "width_of_hyperbolic_range_eV": 0.0, "absorption_of_a_small_sphere_in_water_um2_per_um3": {"400 to 700 nm": 5.6, "700 to 1350 nm": 3.2}, "mean_interband_ε2_from_800_to_2500_nm": 43}, "ground_state": {"method": "r²SCAN", "program": "dft", "energy_above_hull_meV_per_atom": 0, "magnetic_order": "none"}, "notes_on_the_results": {"notes": ["The free electrons' plasma energy is 7.49 eV (7.0 along a, 8.4 along b and 7.0 along c). The plasmon is given for light polarised along b, where the crystal conducts best. With the transitions between bands, the lowest plasmon lies at 10.01 eV, where that polarisation's ε₁ rises through zero and ε₂, with the free electrons' part, is 1.6.", "Up to 8 eV, the mean ε₂ of the transitions between bands has a local peak of 56 at 2.3 eV. For light polarised along b, the ε₂ of the transitions between bands is already over 1 at 0.3 eV, the lowest energy that is looked at, so no onset is given. A clear window, in which it stays under 1 just above the plasmon, is looked for only where the plasmon lies under 5 eV.", "At 633 nm, by axis, ε is 19 + 45i along a, −12 + 45i along b and 19 + 45i along c. Depending on the polarisation, it reflects 62% along a, 70% along b and 62% along c, a contrast of 8 points.", "The absorption of a small sphere of it in water has no strong, clear peak between 0.5 and 5 eV, but rises to 34 μm² per μm³ by 5 eV. The sphere's plasmon needs ε₁ near −3.5 and a small ε₂.", "From 1.30 eV to 2.35 eV, ε₁ is negative for one polarisation and positive for another. But to count as hyperbolic it has to be larger in size than ε₂ in both, and no such range is 0.05 eV wide. Within that stretch it comes nearest at 1.79 eV, where ε is 13 + 37i along a, −15 + 45i along b and 13 + 37i along c."]}, "run_times": {"this_property": ["r²SCAN single point with independent-particle optics (12 atoms, 392 k-points, 196-point k-mesh for the optics, 212 bands, k·p interpolation between the k-points): 6.3 min on 4 vCPUs (Intel Xeon)."]}}